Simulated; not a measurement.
{"formula": "Sr5Ca3Mn7TiO24", "space_group": "Cm", "property": "magnetic ordering temperature, exchange couplings and magnons", "method": {"name": "r²SCAN linear response, with a classical Monte Carlo", "program": "The DFT code and UppASD 6.0.2"}, "notes": ["These values belong to the calculated collinear order, which may well not be the real one, and another order would have others.", "The spins are turned slightly, with all the electrons free to relax, and the energy is mapped on E = −Σ J e·e over pairs of unit vectors, so a positive J favours parallel spins.", "The response leaves out the U with which the crystal was relaxed.", "The model leaves out anisotropy, which can hold a collinear order against a small gain.", "The Curie–Weiss temperature is much rougher than an ordering temperature, and can have the wrong sign where couplings compete.", "A coupling's neighbours are the number of such pairs that an atom of its first site has, on average.", "With the same couplings, quantum spins S would have mean-field and Curie–Weiss temperatures (S + 1)/S times as large as these classical ones.", "An element's sites are numbered as they come in the structure.", "The remaining notes are on the crystal's structure and ground state.", "In our tests on oxides, the gap in r²SCAN with a U missed measured ones by 0.5 eV on average, and was about as often too wide as too narrow.", "r²SCAN+U can choose the wrong magnetic order, or give one to a crystal that really has none."], "caution": "Some of these results are doubtful; see the notes after them.", "structure": {"cell": {"a": 10.766, "b": 10.693, "c": 7.545, "beta": 90.01}, "sites": [["Sr", "2a", 0, 0, 0], ["Sr", "2a", 0.0001, 0, 0.4978], ["Sr", "2a", 0.5023, 0, 0.4974], ["Sr", "4b", 0.249, 0.2519, 0.4974], ["Ca", "2a", 0.5002, 0, 1.0001], ["Ca", "4b", 0.2512, 0.2521, 1.0003], ["Mn", "2a", 0.2508, 0, 0.246], ["Mn", "2a", 0.7488, 0, 0.2455], ["Mn", "2a", 0.7488, 0, 0.7517], ["Mn", "4b", 0.5007, 0.249, 0.2455], ["Mn", "4b", 0.5008, 0.2491, 0.7519], ["Ti", "2a", 0.251, 0, 0.7525], ["O", "2a", 0.2307, 0, 0.0027], ["O", "2a", 0.2701, 0, 0.494], ["O", "2a", 0.7226, 0, 0.9986], ["O", "2a", 0.769, 0, 0.4981], ["O", "4b", 0.0295, 0.2511, 0.9988], ["O", "4b", 0.1233, 0.127, 0.7314], ["O", "4b", 0.1244, 0.3756, 0.2666], ["O", "4b", 0.1253, 0.1253, 0.268], ["O", "4b", 0.1245, 0.3756, 0.7294], ["O", "4b", 0.3718, 0.3723, 0.2211], ["O", "4b", 0.3718, 0.3724, 0.7763], ["O", "4b", 0.3761, 0.125, 0.214], ["O", "4b", 0.3781, 0.1268, 0.7778], ["O", "4b", 0.4802, 0.2489, 0.4976]], "relaxed_in": "r²SCAN+U (U = 1.7 eV on Mn and 1.4 eV on Ti)", "starting_structure": "a calculated one from the Alexandria database"}, "values": {"curie_temperature_K": null, "mean_field_temperature_K": 177, "curie_weiss_temperature_K": -280, "model_keeps_the_order": false, "magnon_bandwidth_meV": null, "mean_spins_with_what_they_induce_μB": {"Mn1": 2.94, "Mn2": 2.92, "Mn3": 2.91, "Mn4": 2.91, "Mn5": 2.94}, "chief_couplings": [{"pair": "Mn4–Mn5", "distance_Å": 3.72, "neighbours": 1, "spins": "opposed", "J_meV": -7.7}, {"pair": "Mn4–Mn5", "distance_Å": 3.82, "neighbours": 1, "spins": "opposed", "J_meV": -12.4}, {"pair": "Mn2–Mn3", "distance_Å": 3.73, "neighbours": 1, "spins": "opposed", "J_meV": -8.2}, {"pair": "Mn2–Mn3", "distance_Å": 3.82, "neighbours": 1, "spins": "opposed", "J_meV": -10.2}, {"pair": "Mn3–Mn5", "distance_Å": 3.77, "neighbours": 2, "spins": "opposed", "J_meV": -13.8}, {"pair": "Mn3–Mn5", "distance_Å": 3.82, "neighbours": 2, "spins": "opposed", "J_meV": -12.7}, {"pair": "Mn2–Mn4", "distance_Å": 3.77, "neighbours": 2, "spins": "opposed", "J_meV": -12.2}, {"pair": "Mn2–Mn4", "distance_Å": 3.82, "neighbours": 2, "spins": "opposed", "J_meV": -10.6}, {"pair": "Mn1–Mn4", "distance_Å": 3.78, "neighbours": 2, "spins": "opposed", "J_meV": -9.7}, {"pair": "Mn1–Mn4", "distance_Å": 3.8, "neighbours": 2, "spins": "opposed", "J_meV": -13.4}]}, "ground_state": {"method": "r²SCAN+U", "program": "dft", "energy_above_hull_meV_per_atom": 38, "magnetic_order": "ferrimagnetic", "kind_of_order_is_decided_in_this_method": false}, "notes_on_the_results": {"notes": ["In this calculation it is an insulator.", "All of one atom's couplings add up to: Mn1 +24.2, Mn2 +48.8, Mn3 +61.5, Mn4 +56.7, Mn5 +24.6 meV. In such a sum each counts as positive where it favours this order. The model fades them out between 7 and 14 Å, and each sum is of the faded ones, though the chief couplings are given whole. Couplings that aren't listed change these sums markedly. In the model, parallel spins lie 57 meV per spin above this order, with the structure held.", "Cooled in UppASD, the model ends in a spiral or canted state, 0.03 meV per spin below this order. That gain is 0.1% of the cooled state's energy. In that state the Mn4–Mn5 pairs at 3.72 Å that are opposed in this order have a mean cosine of −0.78, and the Mn1–Mn5 pairs at 5.32 Å that are parallel in this order have a mean cosine of +0.57.", "In a classical Monte Carlo (UppASD) the cooled state orders at 91 K, against 177 K in mean field. Since that state isn't the collinear order that was calculated, only the mean-field figure, which is nearly the same for both, is given as a value. In a ferrimagnet the Curie–Weiss temperature describes only the susceptibility far above the transition, and says little about the transition itself.", "The response is on a k-mesh of 54 points, with a smearing of 0.05 eV.", "For Cr, Mn, Fe and Ni, r²SCAN's couplings are usually too strong (judging by Alaei et al., arXiv:2504.15764). Classical spins order too low, which partly hides that in the temperature.", "The remaining notes are on the crystal's structure and ground state.", "The magnetic order is undecided, since the lowest states are too close to rank with confidence.", "In rougher runs, whose k-points may differ, another magnetic order lies only 1.9 meV per Mn above the one that is given, and has a gap in r²SCAN+U that is about 0.3 eV narrower."]}, "run_times": {"this_property": ["r²SCAN single point (40 atoms, 32 k-points, spin-polarised, light settings): 14 s on 16 vCPUs (AMD EPYC).", "r²SCAN single point with exchange couplings (40 atoms, 54 k-points, spin-polarised): 21 min on 16 vCPUs (Intel Xeon).", "UppASD, classical Heisenberg Monte Carlo temperature scan with the model's ground state (7 spins and 619 couplings per cell, supercells of some thousands of spins): 3.9 min on 2 vCPUs (AMD EPYC).", "Together these used 5.7 vCPU-hours."]}}